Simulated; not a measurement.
{"step": "TiCl4* + AlCl3* → AlCl4* + TiCl3*", "face": "Al₃Ti(110)", "about": "Part of a network of reactions for the thermal atomic layer deposition of Al3Ti on itself. The slab was cut from the crystal at rev-vdW-DF2's lattice (a = 3.833, c = 8.610 Å), and is 8.1 Å thick, with its lowest 57% of atoms held and Al outermost. In rev-vdW-DF2 it had the lowest surface energy of 23 endings of 9 low-index faces that aren't polar, each in its smallest cell, at chemical potentials midway between those of the film's equilibria with its two neighbouring solids. In rev-vdW-DF2's tests of this slab with Cl, CO and an adatom, a finer k-mesh than the energies' moved an energy of adsorption by up to 0.03 eV (1.9%), a wider cell (where the site was the same) by 0.007 eV (0.5%), and more held layers by 0.07 eV (4.5%), where the percentages are of those energies' mean size.", "method": "Plane-wave PAW DFT in our DFT code. rev-vdW-DF2 made the structures and vibrations, from starts that learned potentials proposed, and r²SCAN+rVV10, optB88-vdW and RPBE are single points on those structures. optB88-vdW is close kin to rev-vdW-DF2, so their agreement shows little, and RPBE has no dispersion, so it binds large fragments too weakly. A star marks what is adsorbed. Each fragment is alone in its cell on a clean face, where a film that grows is crowded and rough. Energies are electronic, with no zero-point energy unless they say so. The slab is Al66Ti18, with its lowest 48 atoms held, in a cell of 1.40 nm² by 25 Å, with a dipole correction. Its k-mesh is 2×2 shifted for structures and 3×3 shifted for energies, which are extrapolated from a Gaussian smearing of 0.2 eV. Each energy had a search for lower electronic states. rev-vdW-DF2's also tested for a magnet, and the other methods have spin only where it found one. Wavenumbers are with the slab held still, so by the reduced mass the stretch of a bond to one of its atoms is too low, by up to about half where that atom is much the lighter. Reactants and products are each at their lowest found, and apart, from runs that aren't among those timed here. For a metal complex that any cycle doses, a whole silane, H2, O2, O3 and N2O, that is only among the forms in which it lands from the gas. Atoms count as bonded within 1.22 times the sum of their covalent radii plus 0.1 Å, and hollows of different stacking aren't told apart.", "search": "The learned potential PET-MAD began 18 scans and 40 guesses with the bonds half made, and refined the lowest, which it also tried at 24 other places. Another learned potential climbed from 32 copies of the lowest tops. DFT tried 2 of the lowest paths, and a lower one may exist. Moves between sites and conformers are taken to be faster than the step. One calculator jumped between all these structures, which is the likely cause of any warning on its trajectory's energy.", "known_errors": ["Against 15 barriers of small molecules on Ru, Rh, Ir and NiAl, derived from measurements (three are those of functionals that match molecular beams, one of them RPBE), the mean absolute error was 0.41 eV (46% of the mean size) in rev-vdW-DF2, 0.50 (55%) in r²SCAN+rVV10, 0.35 (39%) in optB88-vdW and 0.16 (18%) in RPBE. On average rev-vdW-DF2 put the 7 from the gas 0.56 eV (77%) too low, the 5 splittings on the surface 0.29 eV (31%) too low and the 3 recombinations 0.28 eV (22%) too high. In rev-vdW-DF2, 29 differences between them of over 0.2 eV (0.87 on average) were 58% off, and 86% had the right sign. So rev-vdW-DF2 missed our pass mark (0.2 eV and 25%, with differences under 50% off and 85% right in sign). RPBE met it. Trends between faces are barely tested. No measured case had a halogen, a precursor or a large ligand, or was on Mo or a silicide.", "In all 26 whole reactions that were checked against tabulated enthalpies (of metal halides, carbonyls and RuO₄), all four methods put the way from the gaseous precursor to the film too far uphill, by a mean 1.6 to 1.9 eV a molecule (47% to 57% of the mean size). Their spread doesn't show this error, and how it's shared among the steps is unknown.", "A random 162 steps were searched again on PET-MAD alone, about three times as hard and from another seed. In rev-vdW-DF2 its top was over 0.1 eV lower (about 14% of a typical barrier) in 24, and that much higher in 11. Only 10 of the lower ones were converged saddles that lead to the products, and those were at most 0.5 eV lower.", "As a test of the program alone, VASP made r²SCAN+rVV10 single points on the same structures for 1099 steps of smaller fragments without spin. Its barriers differed from our DFT code's by a mean 0.004 eV (0.6% of their mean size), and by at most 0.03."], "outcome": "On the lowest proposed path DFT couldn't converge this step's saddle, so the barrier is only an estimate, which may be too high or too low. The top is no stationary point: DFT relaxed it with its reacting coordinates held where PET-MAD's path was highest, and with springs on any other bond within the adsorbate that was about to part. Its distances from the slab were held too, as a first relaxation slid away from that point or was otherwise unsound. ", "reaction_energy_eV": {"rev-vdW-DF2": 0.73, "r²SCAN+rVV10": 0.67, "optB88-vdW": 0.75, "RPBE": 0.72, "range": "0.08 eV, 11% of their mean size (0.08 eV without RPBE)", "signs": "agree"}, "in_rev-vdW-DF2": {"apart": {"TiCl4*": "Ti to 4 Al and 1 Ti; Cl to 1 Al (×4)", "AlCl3*": "Al to 4 Al and 1 Ti; Cl to 1 Al (×2)", "AlCl4*": "Al to 4 Al and 1 Ti; Cl to 1 Al (×4)", "TiCl3*": "Ti to 4 Al and 1 Ti; Cl to 1 Al (×3)"}, "at_the_top": {"bonds_to_the_slab_Å": {"Ti1–Al(s)": [2.66, 2.85, 2.88, 2.92, 3.01], "Cl2–Al(s)": [2.29], "Cl3–Al(s)": [2.45], "Cl4–Al(s)": [2.39], "Cl5–Al(s)": [2.48], "Al6–Ti(s)": [2.72], "Al6–Al(s)": [2.88, 2.89, 2.92, 2.94], "Cl7–Al(s)": [2.3], "Cl8–Al(s)": [2.41], "Cl9–Al(s)": [2.4]}, "own_bonds_Å": {"Ti1–Cl3": 2.37, "Ti1–Cl4": 2.41, "Ti1–Cl5": 2.33, "Cl2–Al6": 2.61, "Al6–Cl7": 2.58, "Al6–Cl8": 2.33, "Al6–Cl9": 2.36}, "bader_charge_e": -3.0, "bader_charges_e": {"Ti1": 1.27, "Cl2": -0.84, "Cl3": -0.72, "Cl4": -0.74, "Cl5": -0.72, "Al6": 1.28, "Cl7": -0.84, "Cl8": -0.84, "Cl9": -0.85}, "work_function_eV": {"clean": 4.3, "with_it": 4.92}, "d_band_centre_of_the_bonded_atoms_when_clean_eV": 1.23, "moment_of_the_cell_μB": 0.36, "largest_move_of_a_slab_atom_Å": 0.15, "wavenumbers_cm-1": "21 41 48 53 59 68 70 87 106 121 124 128 150 153 157 160 162 177 184 198 235 252 274 297 312 337 352"}}, "doubts": ["Some of these results are doubtful; see the notes after them."], "notes_on_the_results": {"doubts": ["TiCl3* has a moment in r²SCAN+rVV10 that differs from rev-vdW-DF2's by over 2 μB, so that energy may include the slab's own magnetism.", "The top had the program's warning on its electronic state: unconfirmed state."]}, "run_times": ["a search for a fragment's poses with the learned potential PET-MAD (89 atoms): 658 s on 16 vCPUs (AMD EPYC).", "a search for a step's saddles with the learned potential PET-MAD (93 atoms): 2,807 s on 16 vCPUs (Intel Xeon).", "rev-vdW-DF2 search for a saddle and its ends in our DFT code, with the learned potential PET-MAD choosing the steps, 2 runs (93 atoms): 3,857 to 4,452 s each on 16 vCPUs (AMD EPYC, Intel Xeon).", "rev-vdW-DF2 relaxation of a slab in our DFT code (84 atoms): 22 s on 16 vCPUs (AMD EPYC).", "rev-vdW-DF2 single point on a slab in our DFT code, with a search for lower electronic states, 3 runs (84 to 93 atoms): 16 to 228 s each on 16 vCPUs (AMD EPYC).", "r²SCAN+rVV10 single point on a slab in our DFT code, with a search for lower electronic states, 2 runs (84 to 93 atoms): 87 to 948 s each on 16 vCPUs (AMD EPYC).", "optB88-vdW single point on a slab in our DFT code, with a search for lower electronic states, 2 runs (84 to 93 atoms): 23 to 344 s each on 16 vCPUs (AMD EPYC, Intel Xeon).", "RPBE single point on a slab in our DFT code, with a search for lower electronic states, 2 runs (84 to 93 atoms): 21 to 159 s each on 16 vCPUs (AMD EPYC).", "searches for saddles and their ends with a learned potential, and not DFT (93 atoms): 38 s on one shared H100.", "rev-vdW-DF2 relaxation of a held top in our DFT code, with the learned potential PET-MAD choosing the steps (93 atoms): 96 s on 16 vCPUs (AMD EPYC).", "rev-vdW-DF2 force constants of an adsorbate by finite differences in our DFT code, 2 runs (93 atoms): 551 to 1,336 s each on 16 vCPUs (AMD EPYC, Intel Xeon)."]}